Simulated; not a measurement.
{"material": "amorphous SiO₂/largely crystalline HfO₂ with an oxide layer of 75% Al and 25% B", "family": "dipole layers between amorphous silica and largely crystalline hafnia", "design": {"dopant": "Al", "codopant": "B", "share": 25}, "added_cations_1e14_per_cm2": {"Al": 5.44, "B": 1.81}, "method": "Learned potentials made this structure. NEP89 quenched the two films, and PET-MAD relaxed them, and then, with every mass set to 25 u, melted the middle of the stack at 5000 K, held it at 3200 K for 4.5 ps, cooled it to 1400 K in 9 ps and then to 100 K, and relaxed it. r²SCAN at 500 eV (PAW, Γ point, dipole correction) then relaxed it for up to 12 steps, towards 0.12 eV/Å. Atoms tagged 0 stayed where the potentials put them, and those tagged 2 moved as one body. The undoped stacks' and crystalline oxides' values were calculated beforehand in the DFT code, with the same PAW files. A threshold shift is the vacuum step of a blank, which is the same stack with a layer of HfO₂, less this stack's.", "check_against_measurements": "This method missed its check: for six elements, differences between mean shifts were 0.32 V off, where 0.25 was allowed and predicting no change gives 0.44. That supports a large change's direction, and not its size. The other quantities are unchecked. Measured with Al alone, in other stacks: +40 mV for each 10¹⁴/cm² (Suarez-Segovia et al., IEEE Electron Device Letters), and +0.12 V for 0.56 nm of its oxide (Zheng et al., IEEE Transactions on Electron Devices, 2022). No measured shift was compared for B.", "limits": "There is no silicon channel, gate metal or fixed charge, and the layer was put at the interface by hand. The potentials have no explicit long-range electrostatics. PET-MAD's energies favour large dipoles more than r²SCAN's do, so it probably exaggerates differences between layers. The slab's free faces can set its gap. The melt's height is fixed by an assumed volume for each oxide, which the added thickness mostly repeats.", "note": "This is one small glass. Its step scatters from glass to glass by 0.6 to 1.2 V, depending on the layer, so only the mean of many is a prediction. A state's shares are as the DFT code divides it among the atoms, and another division would give other shares.", "zero_of_the_shifts": "The blank only adds HfO₂ to HfO₂, which should shift nothing, yet its vacuum step lies 0.26 ± 0.05 V from that of the stack with no layer, for an unknown cause. So the zero of these shifts is unsure by about that much, and those from the blank were mostly more negative than the measured ones.", "threshold_shift_of_all_cells_V": {"mean": 0.13, "standard_error": 0.077, "cells": 128, "mean_from_the_stack_with_no_layer": 0.394}, "r2SCAN": {"vacuum_step_hafnia_less_silica_eV": -1.197, "slab_gap_eV": 4.242, "highest_filled_state_shares": {"O": 0.94, "Si": 0.0, "Hf": 0.03, "Al": 0.01, "B": 0.02}, "lowest_empty_state_shares": {"O": 0.4, "Si": 0.0, "Hf": 0.6, "Al": 0.0, "B": 0.0}, "threshold_shift_V": -0.593, "largest_force_left_eV_per_angstrom": 0.106, "dopants": {"Al": {"effective_coordination_number": 4.0, "oxygen_bond_angstrom": 1.78, "share_of_its_oxygens_on_Si": 0.37, "share_of_its_oxygens_on_Hf": 0.47}, "B": {"effective_coordination_number": 2.92, "oxygen_bond_angstrom": 1.375, "share_of_its_oxygens_on_Si": 0.0, "share_of_its_oxygens_on_Hf": 0.6}}, "Si_O_Si_bridges": 44, "oxygens_on_one_Si": 8, "O_O_bonds": 0}, "structure_from_the_learned_potentials": {"cell_angstrom": [10.5, 10.5, 29.0], "elements": "O O Si O Si O Si O O O O Si O Si O O Si O O O O O O Si O O O O Si O O O Si Si Si O O Si O O Si O Si O O Si Si O O Si O Si Si O Si Si O O O O O O O O O O O Si O O Si Si Hf O O Hf O Hf Hf O O O O O O Hf O Hf O O O O O Hf Hf O Hf Hf O O Hf Hf O O Hf Hf Hf O O Hf O Hf O O O O O O Hf Hf O O O Hf O Hf O O O O O O O O O O O O Hf O O O Hf Hf O Al Al Al O O O B O O O O B O O O Al Al Al O", "tags": "11100011000100101010111111001111011110100100110001010000101110011011010122222211221222221121222212211121121121211122221212121121112111112112112111111111111111111111", "positions_angstrom": [[6.51, 2.255, 10.535], [5.915, 3.324, 15.138], [2.511, 6.928, 11.009], [10.055, 2.446, 9.274], [4.059, 4.326, 6.324], [10.076, 6.903, 8.116], [4.984, 3.466, 13.831], [10.359, 10.244, 13.162], [9.13, 8.247, 6.238], [6.52, 6.773, 8.079], [8.006, 0.011, 6.17], [4.451, 9.118, 10.864], [5.602, 4.932, 6.258], [1.937, 6.441, 6.016], [1.315, 7.54, 10.064], [5.473, 0.71, 6.907], [7.068, 4.962, 12.557], [7.048, 4.171, 8.311], [7.572, 6.615, 12.755], [9.766, 10.467, 8.023], [7.817, 0.333, 12.733], [5.527, 8.17, 10.127], [3.385, 9.851, 9.882], [2.978, 0.91, 9.756], [4.883, 4.067, 9.885], [9.772, 5.999, 11.604], [3.003, 5.303, 5.478], [2.064, 6.485, 7.642], [9.122, 10.219, 12.029], [3.968, 1.775, 10.675], [2.06, 3.758, 9.676], [7.996, 4.071, 13.497], [3.913, 1.186, 6.751], [8.636, 7.131, 11.503], [6.46, 3.773, 9.845], [5.514, 4.784, 12.971], [3.469, 8.076, 11.682], [9.46, 9.825, 6.532], [7.231, 4.729, 10.946], [7.665, 1.368, 8.364], [1.809, 9.397, 6.274], [8.002, 7.402, 10.046], [6.841, 5.403, 7.256], [6.835, 9.361, 8.283], [9.04, 8.588, 11.969], [0.858, 2.804, 10.228], [6.793, 7.977, 9.138], [0.389, 10.054, 5.749], [3.007, 0.001, 6.041], [0.449, 5.083, 12.307], [3.948, 2.685, 6.032], [3.441, 4.569, 9.382], [1.074, 7.456, 8.477], [0.328, 6.162, 5.712], [9.141, 1.09, 9.039], [9.542, 6.713, 6.59], [0.606, 9.968, 15.713], [3.537, 4.511, 7.805], [0.394, 3.61, 11.571], [0.346, 4.912, 13.912], [1.829, 5.925, 12.067], [3.166, 1.264, 8.196], [1.465, 8.93, 7.837], [8.629, 9.134, 14.769], [3.402, 6.048, 10.006], [2.218, 7.992, 5.512], [9.186, 0.361, 10.534], [5.355, 1.478, 11.444], [8.254, 5.712, 6.476], [1.516, 1.31, 10.336], [6.946, 0.243, 7.413], [10.328, 9.242, 14.494], [9.837, 8.808, 23.084], [2.833, 2.31, 21.515], [8.082, 4.714, 23.511], [8.086, 0.9, 21.996], [9.831, 2.313, 21.512], [4.584, 0.9, 21.999], [2.827, 2.422, 19.134], [8.142, 1.185, 19.897], [2.834, 7.558, 21.499], [1.085, 9.952, 23.516], [2.674, 5.823, 18.462], [8.088, 9.957, 23.517], [9.835, 5.031, 21.696], [6.336, 8.809, 23.088], [6.334, 10.285, 21.707], [1.087, 6.146, 21.979], [8.706, 3.732, 16.414], [8.299, 3.694, 19.262], [4.582, 9.956, 23.522], [0.936, 6.418, 19.915], [9.84, 7.559, 21.496], [2.836, 3.564, 23.097], [6.334, 3.567, 23.092], [8.083, 2.271, 23.468], [2.764, 7.59, 19.404], [9.833, 3.565, 23.094], [9.836, 10.285, 21.7], [6.408, 6.442, 17.807], [4.789, 10.413, 18.056], [8.009, 5.189, 17.852], [4.586, 2.269, 23.472], [4.575, 1.15, 19.734], [6.36, 7.738, 19.363], [1.085, 0.899, 21.994], [9.912, 2.45, 19.463], [9.69, 9.149, 17.861], [1.085, 7.51, 23.455], [9.791, 7.725, 19.409], [1.085, 4.708, 23.512], [2.087, 3.8, 15.645], [9.704, 1.272, 17.744], [6.263, 3.987, 17.826], [6.335, 5.032, 21.691], [8.088, 7.516, 23.45], [6.33, 2.311, 21.512], [2.837, 5.029, 21.698], [4.592, 5.206, 18.013], [8.086, 6.149, 21.977], [4.45, 3.647, 19.521], [4.586, 4.713, 23.513], [4.7, 6.406, 19.792], [2.835, 8.807, 23.087], [1.105, 1.259, 19.814], [8.096, 10.329, 18.376], [1.081, 2.266, 23.469], [3.21, 3.537, 17.276], [1.153, 8.885, 19.38], [6.425, 1.185, 17.946], [6.337, 7.562, 21.498], [1.022, 5.377, 16.37], [0.917, 3.683, 18.857], [2.842, 0.734, 17.818], [8.086, 8.941, 19.822], [8.025, 6.407, 19.796], [4.589, 7.515, 23.45], [2.521, 8.369, 17.338], [6.303, 2.65, 19.337], [2.835, 10.283, 21.703], [8.644, 6.298, 15.549], [4.445, 8.882, 19.294], [4.586, 6.148, 21.978], [1.126, 9.998, 17.642], [0.238, 7.687, 14.414], [9.66, 2.203, 16.228], [0.968, 5.39, 18.265], [7.787, 7.48, 14.616], [3.43, 3.641, 14.198], [6.51, 9.192, 17.869], [4.056, 6.658, 16.532], [3.65, 7.914, 16.608], [5.278, 2.137, 12.911], [0.789, 2.408, 15.745], [6.154, 7.898, 14.936], [8.356, 1.597, 15.165], [5.613, 9.035, 15.395], [5.316, 10.322, 11.579], [4.413, 9.039, 16.18], [9.835, 6.168, 18.051], [7.622, 0.157, 14.438], [10.388, 6.112, 15.162], [7.636, 3.29, 15.025], [6.109, 10.282, 15.201]]}, "structure_after_r2SCAN": {"cell_angstrom": [10.5, 10.5, 29.0], "elements": "O O Si O Si O Si O O O O Si O Si O O Si O O O O O O Si O O O O Si O O O Si Si Si O O Si O O Si O Si O O Si Si O O Si O Si Si O Si Si O O O O O O O O O O O Si O O Si Si Hf O O Hf O Hf Hf O O O O O O Hf O Hf O O O O O Hf Hf O Hf Hf O O Hf Hf O O Hf Hf Hf O O Hf O Hf O O O O O O Hf Hf O O O Hf O Hf O O O O O O O O O O O O Hf O O O Hf Hf O Al Al Al O O O B O O O O B O O O Al Al Al O", "tags": "11100011000100101010111111001111011110100100110001010000101110011011010122222211221222221121222212211121121121211122221212121121112111112112112111111111111111111111", "positions_angstrom": [[6.519, 2.259, 10.503], [5.743, 3.487, 15.018], [2.516, 6.936, 11.0], [10.055, 2.446, 9.274], [4.059, 4.326, 6.324], [10.076, 6.903, 8.116], [4.864, 3.569, 13.672], [10.277, 10.338, 13.084], [9.13, 8.247, 6.238], [6.52, 6.773, 8.079], [8.006, 0.011, 6.17], [4.453, 9.117, 10.864], [5.602, 4.932, 6.258], [1.937, 6.441, 6.016], [1.323, 7.554, 10.06], [5.473, 0.71, 6.907], [6.976, 5.042, 12.456], [7.048, 4.171, 8.311], [7.495, 6.678, 12.642], [9.766, 10.467, 8.023], [7.725, 0.4, 12.593], [5.546, 8.168, 10.148], [3.392, 9.842, 9.871], [2.977, 0.9, 9.75], [4.868, 4.051, 9.879], [9.75, 6.05, 11.535], [3.003, 5.303, 5.478], [2.064, 6.485, 7.642], [9.056, 10.257, 11.977], [3.978, 1.769, 10.644], [2.048, 3.768, 9.666], [7.882, 4.14, 13.396], [3.913, 1.186, 6.751], [8.614, 7.175, 11.454], [6.444, 3.772, 9.818], [5.41, 4.882, 12.817], [3.472, 8.076, 11.682], [9.46, 9.825, 6.532], [7.204, 4.777, 10.868], [7.665, 1.368, 8.364], [1.809, 9.397, 6.274], [8.05, 7.447, 9.981], [6.841, 5.403, 7.256], [6.835, 9.361, 8.283], [8.969, 8.625, 11.971], [0.856, 2.808, 10.22], [6.793, 7.977, 9.138], [0.389, 10.054, 5.749], [3.007, 0.001, 6.041], [0.407, 5.126, 12.235], [3.948, 2.685, 6.032], [3.435, 4.569, 9.379], [1.074, 7.456, 8.477], [0.328, 6.162, 5.712], [9.141, 1.09, 9.039], [9.542, 6.713, 6.59], [0.459, 10.186, 15.589], [3.537, 4.511, 7.805], [0.37, 3.638, 11.544], [0.251, 5.014, 13.839], [1.808, 5.935, 12.042], [3.166, 1.264, 8.196], [1.465, 8.93, 7.837], [8.484, 9.279, 14.68], [3.404, 6.05, 10.0], [2.218, 7.992, 5.512], [9.19, 0.345, 10.488], [5.365, 1.484, 11.412], [8.254, 5.712, 6.476], [1.523, 1.317, 10.343], [6.946, 0.243, 7.413], [10.198, 9.377, 14.437], [9.666, 9.035, 22.766], [2.662, 2.538, 21.197], [7.911, 4.942, 23.192], [7.914, 1.127, 21.677], [9.66, 2.54, 21.194], [4.413, 1.127, 21.68], [2.686, 2.652, 18.816], [7.97, 1.41, 19.584], [2.662, 7.785, 21.18], [0.914, 10.179, 23.198], [2.534, 6.018, 18.225], [7.917, 10.184, 23.198], [9.664, 5.258, 21.378], [6.164, 9.036, 22.77], [6.162, 10.512, 21.388], [0.916, 6.373, 21.66], [8.605, 3.872, 16.214], [8.15, 3.916, 18.982], [4.41, 10.183, 23.203], [0.768, 6.637, 19.609], [9.669, 7.786, 21.178], [2.664, 3.791, 22.778], [6.163, 3.794, 22.774], [7.912, 2.498, 23.15], [2.62, 7.813, 19.091], [9.662, 3.792, 22.776], [9.665, 10.512, 21.382], [6.247, 6.684, 17.476], [4.634, 10.644, 17.714], [7.85, 5.433, 17.575], [4.415, 2.496, 23.154], [4.43, 1.37, 19.42], [6.181, 7.967, 19.04], [0.914, 1.126, 21.676], [9.734, 2.682, 19.163], [9.526, 9.36, 17.615], [0.914, 7.737, 23.136], [9.626, 7.943, 19.106], [0.914, 4.936, 23.194], [1.91, 3.991, 15.339], [9.603, 1.443, 17.485], [6.124, 4.225, 17.558], [6.164, 5.259, 21.372], [7.917, 7.743, 23.132], [6.159, 2.538, 21.193], [2.666, 5.256, 21.38], [4.426, 5.42, 17.698], [7.914, 6.376, 21.658], [4.293, 3.867, 19.215], [4.415, 4.94, 23.194], [4.551, 6.636, 19.477], [2.664, 9.034, 22.768], [0.937, 1.411, 19.453], [7.93, 10.533, 18.086], [0.91, 2.493, 23.151], [3.054, 3.761, 16.971], [0.99, 9.101, 19.147], [6.265, 1.414, 17.632], [6.166, 7.789, 21.18], [0.895, 5.531, 16.192], [0.779, 3.885, 18.622], [2.717, 0.98, 17.507], [7.896, 9.16, 19.526], [7.854, 6.622, 19.47], [4.417, 7.742, 23.132], [2.346, 8.594, 17.088], [6.148, 2.86, 19.036], [2.664, 10.51, 21.384], [8.438, 6.428, 15.38], [4.295, 9.114, 18.966], [4.414, 6.375, 21.659], [0.941, 10.327, 17.528], [0.092, 7.82, 14.365], [9.559, 2.354, 15.968], [0.828, 5.589, 18.034], [7.617, 7.637, 14.446], [3.295, 3.734, 13.933], [6.354, 9.412, 17.544], [3.85, 6.868, 16.238], [3.436, 8.127, 16.325], [5.267, 2.206, 12.846], [0.678, 2.559, 15.48], [5.982, 8.122, 14.606], [8.199, 1.723, 15.001], [5.417, 9.232, 15.114], [5.297, 10.33, 11.582], [4.209, 9.233, 15.869], [9.697, 6.382, 17.757], [7.476, 0.289, 14.289], [10.209, 6.246, 15.066], [7.459, 3.397, 14.916], [5.923, 10.486, 14.986]]}, "run_times": ["melt and quench of 2 cells with the learned potential PET-MAD, 64 runs (164 atoms): 2,180 to 7,327 s each on 4 vCPUs (AMD EPYC, Intel Xeon).", "r²SCAN relaxation, 128 runs (164 atoms): 112 to 1,046 s each on 16 vCPUs (AMD EPYC, Intel Xeon).", "HSE06 single point, 4 runs (164 atoms): 366 to 703 s each on 16 vCPUs (AMD EPYC)."]}